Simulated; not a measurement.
{"formula": "Cr2SeSCl2", "space_group": "Pmm2", "property": "relaxed structure and formation energy", "method": {"name": "r²SCAN+rVV10", "program": "dft", "known_error": "On layered crystals in our tests, it missed measured formation enthalpies by 0.08 eV per atom and volumes by 1.9% on average. Its competing phases and elements may have used any of our builds. Put on one zero, their energies agreed within 0.13 meV per atom in nine of ten, but about one magnetic run in fifty ended in another state."}, "notes": ["A learned potential took the relaxation's first steps, and DFT finished it. No distortion of lower symmetry was looked for, except any that an order of spins or orbitals brings, so the crystal may be unstable against one.", "The hull is built from a list of measured and predicted phases of these elements, in the same method. Most of those were relaxed by a learned potential and then loosely by DFT, which in a few left the potential's cell as it was.", "In our tests the cohesive energies of 22 transition metals missed by 0.4 eV per atom on average, and a compound carries its elements' errors in proportion.", "A label such as Cr1 counts that element's sites, in the structure's order.", "Our list of phases has no other structure of this formula, so none was compared.", "Without a U, the gap in r²SCAN+rVV10 of a compound with moments on an open d shell can be several times too narrow.", "r²SCAN+rVV10 can choose the wrong magnetic order, or give one to a crystal that really has none."], "caution": "Some of these results are doubtful; see the notes after them.", "structure": {"cell": {"a": 3.473, "b": 4.918, "c": 7.254}, "sites": [["Cr", "1a", 0, 0, 0], ["Cr", "1d", 0.5, 0.5, 0.2875], ["Se", "1b", 0, 0.5, 0.0438], ["S", "1c", 0.5, 0, 0.2277], ["Cl", "1b", 0, 0.5, 0.5086], ["Cl", "1c", 0.5, 0, 0.7773]], "relaxed_in": "r²SCAN+rVV10", "before_relaxation": {"source": "a calculated one, made by putting other elements into a structure from the Materials Project or the Crystallography Open Database and relaxing it with the learned potential PET-OMat", "space_group": "Pmm2", "cell": {"a": 3.499, "b": 4.936, "c": 8.137}, "sites": [["Cr", "1a", 0, 0, 0], ["Cr", "1d", 0.5, 0.5, 0.2602], ["Se", "1b", 0, 0.5, 0.0438], ["S", "1c", 0.5, 0, 0.2008], ["Cl", "1b", 0, 0.5, 0.4586], ["Cl", "1c", 0.5, 0, 0.7997]]}}, "values": {"formation_energy_eV_per_atom": -1.217, "energy_above_hull_meV_per_atom": 24, "cohesive_energy_eV_per_atom": 3.87, "band_gap_eV": 0.85, "gap_is_direct": false, "least_direct_gap_eV": 0.87, "density_g_per_cm3": 3.83, "volume_Å3_per_atom": 20.65, "magnetic_order": "ferromagnetic", "kind_of_order_is_decided_in_this_method": false, "net_moment_μB_per_formula_unit": 6.0, "dimensions_of_bonding": 2, "is_polar": true, "nearest_neighbours_Å": {"Cr–Cl": 2.36, "Cr–S": 2.4, "Cr–Se": 2.48}, "neighbours": {"Cr1": "2 Cl at 2.37 Å, 2 S at 2.40 Å and 2 Se at 2.48 Å [CrCl₂S₂Se₂ octahedron, angles 85 to 95°]", "Cr2": "2 Cl at 2.36 Å, 2 Se at 2.48 Å and 2 S at 2.50 Å [CrCl₂Se₂S₂ octahedron, angles 83 to 97°]", "Se": "4 Cr at 2.48 Å", "S": "4 Cr (2 at 2.40 and 2 at 2.50 Å)", "Cl1": "2 Cr at 2.36 Å (95° apart)", "Cl2": "2 Cr at 2.37 Å (94° apart)"}, "shortest_distances_of_other_pairs_Å": {"Cr–Cr": 3.47}, "lowest_mixture_of_other_formulas": [{"formula": "CrSeCl", "space_group": "P3m1", "share_of_atoms": 0.5, "formation_energy_eV_per_atom": -1.184, "structure_is_from": "Alexandria"}, {"formula": "Cr2S3", "space_group": "R-3", "share_of_atoms": 0.278, "formation_energy_eV_per_atom": -1.059, "structure_is_from": "the Materials Project"}, {"formula": "CrCl3", "space_group": "R-3", "share_of_atoms": 0.222, "formation_energy_eV_per_atom": -1.594, "structure_is_from": "the Materials Project"}], "energy_above_that_mixture_meV_per_atom": 24}, "notes_on_the_results": {"notes": ["Through its 2 Se, 2 S and 2 Cl, each Cr shares edges with 6 Cr, and corners with 2 Cr (Cr–Se/S–Cr 160 to 165°).", "The strongest bonds, judged by their lengths, form layers, and the shortest contact between those is Cl–Cl at 3.59 Å.", "The formation energy is relative to antiferromagnetic bcc Cr, trigonal Se, orthorhombic S₈ and Cl₂ molecules.", "The magnetic order is undecided, since the lowest states are too close to rank with confidence.", "The band gap runs from the top of the valence bands at Γ in the minority spin to the bottom of the conduction bands at a point near k = (0, 0, 0.2) in the other. At their nearest, the two edges' k-points lie 0.17 Å⁻¹ apart. The least direct gap within one spin lies at the zone-boundary point k = (0, 0, 0.5). Here k is in the reciprocal axes of the conventional cell."]}, "run_times": {"relaxation_and_ground_state": ["r²SCAN+rVV10 single point, 17 runs: from 9 s (6 atoms, 140 k-points, spin-polarised, light settings) to 35 s (6 atoms, 336 k-points, spin-polarised, light settings) on 4 vCPUs, summing to 5.1 min.", "r²SCAN+rVV10 single point, 11 runs (spin-polarised, light settings): from 6 s (12 atoms, 84 k-points) to 20 s (24 atoms, 40 k-points) on 16 vCPUs (Intel Xeon), summing to 1.9 min.", "r²SCAN+rVV10 relaxation, 4 runs (spin-polarised): from 9 s (6 atoms, 140 k-points, 4 steps) to 22 s (6 atoms, 126 k-points, 8 steps) on 16 vCPUs, summing to 62 s.", "r²SCAN+rVV10 single point with band energies (6 atoms, 320 k-points, bands at 193 k-points, spin-polarised): 29 s on 16 vCPUs (Intel Xeon).", "r²SCAN+rVV10 single point with band energies (6 atoms, 320 k-points, bands at 33 k-points, spin-polarised): 34 s on 4 vCPUs (AMD EPYC).", "Together these used 77 vCPU-minutes."]}}